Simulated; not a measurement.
{"formula": "AgScTe2", "space_group": "P-3m1", "property": "effective masses", "method": {"name": "r²SCAN+rVV10 without spin–orbit coupling or phonons, as the bare bands' conductivity masses, averaged over each edge's carriers at 300 K", "program": "Our DFT code and BoltzTraP2 26.3.1", "known_error": "In our tests against HSE06 with spin–orbit coupling, r²SCAN's mean masses were 8% off for the electrons of 12 semiconductors and 13% off for the holes of nine, which were mostly too light."}, "notes": ["A carrier's mass is the harmonic mean over directions.", "The distance to the next band is the least at one k-point, among the states within 0.1 eV of the edge.", "Spin–orbit coupling on its heavy atoms can change the masses markedly.", "Spin–orbit coupling splits a degenerate valence top, and can make the holes' density-of-states mass lighter.", "The remaining notes are on the crystal's structure and ground state.", "r²SCAN+rVV10 puts Cu's and Ag's filled d levels too high, so such a compound's gap is typically 0.6 to 1.1 eV too narrow, and can close.", "With spin–orbit coupling a gap in r²SCAN+rVV10 is usually too narrow, so it needn't be nearer the real one than the gap without."], "values": {"electron_mass_mₑ": 0.56, "electron_masses_by_direction_mₑ": {"in the ab plane": 0.47, "along c": 0.89}, "electron_density_of_states_mass_mₑ": 1.4, "effective_density_of_conduction_states_at_300_K_per_cm3": 4.1e+19, "conduction_bottom_at": "L", "distance_to_the_next_conduction_band_eV": 1.26, "hole_mass_mₑ": 0.24, "hole_masses_by_direction_mₑ": {"in the ab plane": 0.19, "along c": 0.59}, "hole_density_of_states_mass_mₑ": 0.5, "effective_density_of_valence_states_at_300_K_per_cm3": 8.9e+18, "valence_top_at": "A", "distance_to_the_next_valence_band_eV": 0.0}, "structure": {"cell": {"a": 4.185, "c": 6.857}, "sites": [["Ag", "1a", 0, 0, 0], ["Sc", "1b", 0, 0, 0.5], ["Te", "2d", "1/3", "2/3", 0.2563]], "relaxed_in": "r²SCAN+rVV10", "starting_structure": "a calculated one from the Alexandria database"}, "ground_state": {"method": "r²SCAN+rVV10", "program": "our DFT code", "energy_above_hull_meV_per_atom": 4, "magnetic_order": "none"}, "repeats": [{"of": "a calculation of effective masses", "report": ["Carrier masses, on the structure that our DFT code relaxed, by BoltzTraP2 on VASP's bands in r²SCAN+rVV10 without spin–orbit coupling, whose gap is 0.39 eV. They are averaged over the carriers in all of a band edge's valleys at 300 K, with one relaxation time.", "Electrons, whose edge lies at L: 0.47 mₑ in the ab plane and 0.87 along c, with a harmonic mean of 0.55. Their density-of-states mass, with all bands and valleys, is 1.37 mₑ. At the edge's own wavevector, the next band lies 1.48 eV higher. Among the states within 0.1 eV of the edge, that vertical distance falls to about 1.26 eV.", "Holes, whose edge lies at A: 0.19 mₑ in the ab plane and 0.59 along c, with a harmonic mean of 0.24. Their density-of-states mass, with all bands and valleys, is 0.50 mₑ. Two bands meet at the edge.", "Each run chooses its own uniform k-mesh, which here has 600 points, so part of any difference from another run may be the mesh's."], "run_times": {"this_calculation": ["BoltzTraP2, band interpolation and Boltzmann transport (4 atoms, 3 bands, 566 irreducible k-points): 8 s on 4 vCPUs (Intel Xeon)."]}}], "notes_on_the_results": {"notes": ["Two bands meet at the valence top."]}, "run_times": {"this_property": ["Our DFT code, r²SCAN+rVV10 single point with band energies, 5 runs (4 atoms, 288 k-points): from 8 s (bands at 72 k-points) to 14 s (bands at 275 k-points) on 4 vCPUs (AMD EPYC), summing to 57 s.", "BoltzTraP2, band interpolation and Boltzmann transport (4 atoms, 3 bands, 566 irreducible k-points): 7 s on 4 vCPUs (Intel Xeon).", "Together these used 4.3 vCPU-minutes."]}}